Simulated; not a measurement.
{"film": "amorphous In–Zn oxide (In:Zn = 5:1)", "defect": "one added H", "method": "Plane-wave PAW DFT in VASP 6.6.1, with the potentials In_d, Ga_d_GW, Zn, O and H, at 450 eV, in a periodic amorphous cell of about 72 metal atoms, made self-consistent at the one k-point (¼, ¼, ¼). Each run begins with a rough one in PBEsol, which in a charged cell gives a BRMIX warning, as it starts from neutral atoms. Every run is a single point at a structure that r²SCAN relaxed in our DFT code, in a cell that a learned potential had quenched. A defect's structure is a minimum from a search about one site. It needn't be the lowest there, nor its charge the stable one. The cell has one defect for about 100 O, and a uniform background cancels any charge. Its O are matched to the perfect film's by the least movement, which also names any vacant site, and a distance from the defect is from the nearest of that site and its H. r²SCAN and LAK are meta-GGAs, and HSE06 is a screened hybrid. A hyperfine coupling, as ESR or ENDOR sees it, is between the cell's one unpaired electron and a nucleus, with the atoms at rest, scalar relativity and no spin–orbit coupling. It has an isotropic (Fermi contact) part and a dipolar one, and its principal values include both. The core's polarisation is included for O, and left out for the metals. The nuclear g-factors are 5.586 for ¹H, −0.758 for ¹⁷O, 1.231 for ¹¹⁵In, 1.344 for ⁶⁹Ga and 0.350 for ⁶⁷Zn, from PySCF's table. An atom's spin is that within its own sphere, so the atoms' spins add up to less than one, and H's small sphere holds only about 37% of a neutral H atom's. The spread is the share of the atoms over which the spin lies, by the participation ratio of their spins' sizes. The pattern's standard deviation is that in field of all the ESR lines together, resolved splittings included, from the couplings of all the cell's In, Ga and H, taken as those isotopes, over all directions, at a g of 2 and in a much greater field. It isn't one line's width, and where one nucleus gives most of it, ESR may see separate lines. In, Ga and Zn count as bonded to O within 2.65, 2.35 and 2.5 Å, and to H within 2.45, 2.2 and 2.25, and H to O within 1.3.", "film's_making": "The film is modelled by 7 cubic, periodic and stoichiometric cells of 174 atoms, with no surface and no hydrogen of their own. A learned potential cooled each from a melt, at 30 K/ps from 1,900 to 700 K, at no pressure. Most compositions were cooled more slowly, but those like this one then tend to crystallise. 1 more of this film's cells was dropped for beginning to crystallise. r²SCAN relaxed the cells to zero pressure, though a cube keeps a shear stress of about 1 GPa, and aged them: it put a vacancy (neutral, and +2) or a proton at each O, or a hydride beside each metal atom, relaxed, undid that and relaxed again, and kept any form that was over 0.04 eV lower with no O–O or metal–metal bond. A wider search can still find lower ones. A sputtered or ALD film isn't made so, and its structure may differ.", "known_errors": "Such a form is almost never the stable one, and many sites have none. Of about 2,100, 99% lay over the mean of the two neighbouring charges in HSE06, and a neutral H atom by 1.7 to 3.2 eV. In eight small radicals in r²SCAN, each element's largest principal values were on average within 3% of those of PySCF with all electrons. In another, whose spin lies in a p orbital of O, r²SCAN's isotropic part there was 50% too large, and HSE06's 4%. At a Zn with spin in its d shell, the core's term that is left out can exceed the isotropic coupling. In six defects' cells in r²SCAN, four k-points moved the largest isotropic coupling by at most 3%, though in three the gap closed, so a larger cell, which wasn't tried, might not hold the electron so. LAK's and HSE06's values are at r²SCAN's structure, and would differ at their own. No second code has repeated a film.", "lab_check": "Against the largest principal values at ten nuclei, of interstitial Zn in ZnSe, H in CaF₂, muonium in MgO and the radicals ZnH, GaO and InO, HSE06's median miss was 5%, with eight within 30%, which passes our bars of 15% and three quarters. r²SCAN's was 5%, and LAK's 6%. But the only Ga and In among them, in GaO and InO, were 46 and 68% too small in HSE06, 30 and 44% in r²SCAN, and 10 and 12% in LAK. We found no measured coupling of a vacancy, or in a film.", "series": "Hyperfine couplings: added H atoms in amorphous In–Zn oxide (In:Zn = 5:1)", "cell": {"name": "cell 6, site 133", "atoms_with_no_defect": "In60 Zn12 O102", "side_Å": 13.24, "film's_density_g/cm³": 6.63}, "charge": "0", "hydrogen_is": "H on metal", "about_this_form": ["This form is a minimum in r²SCAN, but not in HSE06. Relaxing it in HSE06 in our DFT code led to another structure, with a move of 1.9 Å and a formation energy about 2.8 eV lower, whose highest electron lies in the conduction band. All values here, HSE06's included, are at r²SCAN's structure."], "electrons": "one fewer than O²⁻, OH⁻, H⁻ and H₂ need, as with a neutral H atom or a hole on O", "energy_over_the_mean_of_the_two_neighbouring_charges'_forms_(at_−1,_the_one_that_was_searched_as_H⁻_on_metal)_in_HSE06_in_dft,_which_is_positive_if_this_form_is_never_the_stable_one_eV": 2.25, "spin's_spread": {"r²SCAN": 0.036, "LAK": 0.036, "HSE06": 0.031}, "atom_with_the_most_spin_in_its_sphere": {"r²SCAN": "H 174", "LAK": "H 174", "HSE06": "H 174"}, "nuclei,_which_are_any_H_and_the_atoms_with_the_most_spin_or_contact_density": [{"nucleus": "¹H of atom 174", "neighbours_(and_how_many_O_each_metal_has)": "In at 2.03 Å (5 O), In at 2.12 Å (5 O); nearest O at 2.20 and 2.54 Å", "spin_in_s,_p_and_d": {"r²SCAN": "0.218 0.001 0.000", "LAK": "0.214 0.001 0.000", "HSE06": "0.242 0.001 0.000"}, "isotropic_coupling_MHz": {"HSE06": 916}, "principal_values_MHz": {"HSE06": [913, 915, 918]}}, {"nucleus": "¹⁷O of atom 116", "neighbours_(and_how_many_O_each_metal_has)": "In at 2.03 Å (5 O), In at 2.08 Å (6 O), In at 2.13 Å (6 O); H at 2.20 Å", "from_the_defect_Å": 2.2, "in_the_perfect_film": "In at 2.00 Å (5 O), In at 2.08 Å (6 O), In at 2.12 Å (6 O)", "moved_from_there_Å": 0.04, "spin_in_s,_p_and_d": {"r²SCAN": "0.006 0.172 0.000", "LAK": "0.007 0.194 0.000", "HSE06": "0.007 0.178 0.000"}, "isotropic_coupling_MHz": {"HSE06": -44}, "principal_values_MHz": {"HSE06": [-10, -11, -112]}}, {"nucleus": "¹⁷O of atom 133", "neighbours_(and_how_many_O_each_metal_has)": "Zn at 2.02 Å (5 O), In at 2.13 Å (5 O), In at 2.17 Å (6 O), In at 2.18 Å (6 O)", "from_the_defect_Å": 2.68, "in_the_perfect_film": "Zn at 2.02 Å (5 O), In at 2.11 Å (5 O), In at 2.18 Å (6 O), In at 2.19 Å (6 O)", "moved_from_there_Å": 0.03, "spin_in_s,_p_and_d": {"r²SCAN": "0.001 0.053 0.000", "LAK": "0.002 0.053 0.000", "HSE06": "0.002 0.050 0.000"}, "isotropic_coupling_MHz": {"HSE06": -9.5}, "principal_values_MHz": {"HSE06": [0.2, 0.3, -29.0]}}, {"nucleus": "¹¹⁵In of atom 31", "neighbours": "O at 2.10, 2.13, 2.13, 2.18 and 2.19 Å; H at 2.12 Å; nearest metal Zn at 3.07 Å", "from_the_defect_Å": 2.12, "in_the_perfect_film": "O at 2.08, 2.10, 2.11, 2.17 and 2.18 Å; nearest metal Zn at 3.04 Å", "moved_from_there_Å": 0.09, "spin_in_s,_p_and_d": {"r²SCAN": "-0.010 0.000 0.017", "LAK": "-0.009 0.000 0.017", "HSE06": "-0.010 0.001 0.018"}, "isotropic_coupling_MHz": {"HSE06": -290}, "principal_values_MHz": {"HSE06": [-258, -303, -310]}}, {"nucleus": "¹¹⁵In of atom 18", "neighbours": "O at 2.08, 2.12, 2.19, 2.19, 2.22 and 2.29 Å; nearest metal In at 3.01 Å", "from_the_defect_Å": 4.08, "in_the_perfect_film": "O at 2.08, 2.12, 2.20, 2.20, 2.23 and 2.29 Å; nearest metal In at 2.98 Å", "moved_from_there_Å": 0.02, "spin_in_s,_p_and_d": {"r²SCAN": "-0.002 0.001 0.005", "LAK": "-0.003 0.000 0.006", "HSE06": "-0.002 0.001 0.005"}, "isotropic_coupling_MHz": {"HSE06": -66.0}, "principal_values_MHz": {"HSE06": [-55.7, -70.5, -71.9]}}, {"nucleus": "¹¹⁵In of atom 47", "neighbours": "O at 2.09, 2.13, 2.14, 2.20, 2.26 and 2.47 Å; nearest metal In at 3.01 Å", "from_the_defect_Å": 3.71, "in_the_perfect_film": "O at 2.09, 2.12, 2.14, 2.22, 2.28 and 2.45 Å; nearest metal In at 2.98 Å", "moved_from_there_Å": 0.03, "spin_in_s,_p_and_d": {"r²SCAN": "-0.003 -0.001 0.002", "LAK": "-0.003 -0.002 0.002", "HSE06": "-0.003 -0.001 0.002"}, "isotropic_coupling_MHz": {"HSE06": -75.2}, "principal_values_MHz": {"HSE06": [-72.7, -76.1, -76.8]}}, {"nucleus": "¹¹⁵In of atom 12", "neighbours": "O at 2.03, 2.09, 2.13, 2.16 and 2.23 Å; H at 2.03 Å; nearest metal In at 3.17 Å", "from_the_defect_Å": 2.03, "in_the_perfect_film": "O at 2.00, 2.09, 2.12, 2.15 and 2.21 Å; nearest metal In at 3.16 Å", "moved_from_there_Å": 0.07, "spin_in_s,_p_and_d": {"r²SCAN": "-0.012 -0.006 0.021", "LAK": "-0.012 -0.009 0.020", "HSE06": "-0.013 -0.005 0.021"}, "isotropic_coupling_MHz": {"HSE06": -358}, "principal_values_MHz": {"HSE06": [-333, -368, -373]}}], "ESR_pattern's_standard_deviation_mT": {"whole": {"r²SCAN": 48.8, "LAK": 45.4, "HSE06": 51.4}, "without_the_nucleus_that_adds_most": {"r²SCAN": 34.7, "LAK": 31.9, "HSE06": 36.0}}, "run_times": ["r²SCAN single point with spin, and hyperfine couplings, in VASP (175 atoms): 1,869 s on 16 vCPUs (Intel Xeon).", "LAK single point with spin, and hyperfine couplings, in VASP (175 atoms): 2,254 s on 16 vCPUs (Intel Xeon).", "HSE06 single point with spin, and hyperfine couplings, in VASP (175 atoms): 3,385 s on 32 vCPUs (Intel Xeon)."]}